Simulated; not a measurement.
{"formula": "SrMn(CO3)2", "space_group": "R-3", "property": "orbital make-up of the electronic states", "method": {"name": "r²SCAN+U (U = 1.7 eV on Mn), with Löwdin's projections of the states", "program": "our DFT code", "known_error": "In our tests on eleven compounds of Cr to Ni, VASP's U, which acts on other orbitals than our DFT code's, gave the d states 1 to 9 points more of the valence edge, in one made the lowest empty state another band's, and moved the d states' centre up by up to 0.4 eV and the anion's p down by up to 0.6 in the five where those were compared, while another choice of orbitals often changes a share by 10 to 60% of itself."}, "notes": ["Our DFT code projects the states on free atoms' orbitals, made orthogonal by Löwdin's method, and our own script averages over energy, so counts and shares are approximate.", "A shell's centre is the mean energy of the middle 80% of its filled states, over all its element's atoms, and its marks are the means around their 10% and 90% points. Its count includes its share of the bonds, so a formally empty shell has one too.", "What a shell has below the lowest energy that is counted, as in the 2s bands of N, O and F, is left out, so its count can be short.", "Energies are from the valence-band top, and states are counted down to −12 eV. A shell may have gaps between its marks, so its centre is a mean and needn't be a level. Weight in a distant band can pull a mark far out, and the centre too.", "The U lowers the filled states of the shell that it acts on and raises the empty ones, so these figures depend on its size.", "The shares of the highest filled and the lowest empty state are means over any states that are degenerate with them. Those within 0.3 eV can differ, since a flatter band nearby can outweigh that state.", "The rest of the states lies in shells that aren't named, such as most elements' outer s, or in no orbital, as between the atoms. Most metals' empty p shells aren't projected on, so their neighbours' counts and shares take in part of that weight.", "The empty d shell of Sr is projected on for the shares, and not for the counts.", "The d shell of Sr is wide enough to take in part of the neighbours' states, so its weight in the filled states can be too high.", "The remaining notes are on the crystal's structure and ground state.", "In our tests on oxides of divalent Mn or Ni, the gap in r²SCAN with a U was mostly too narrow, by up to 1.8 eV.", "r²SCAN+U can choose the wrong magnetic order, or give one to a crystal that really has none."], "structure": {"cell": {"a": 4.991, "c": 16.884}, "sites": [["Sr", "3a", 0, 0, 0], ["Mn", "3b", 0, 0, 0.5], ["C", "6c", 0, 0, 0.2423], ["O", "18f", 0.0448, 0.2771, 0.2436]], "relaxed_in": "r²SCAN+U (U = 1.7 eV on Mn)", "starting_structure": "a calculated one from the Alexandria database"}, "values": {"filled_shells": {"Mn 3d": {"electrons_per_atom": 5.2, "centre_eV": -1.94, "lower_mark_eV": -4.6, "upper_mark_eV": -0.1}, "C 2p": {"electrons_per_atom": 1.4, "centre_eV": -6.89, "lower_mark_eV": -7.4, "upper_mark_eV": -5.9}, "O 2p": {"electrons_per_atom": 4.9, "centre_eV": -4.05, "lower_mark_eV": -8.0, "upper_mark_eV": -1.4}}, "shares_within_0.3_eV_of_the_valence_band_top_percent": {"Mn 3d": 51, "O 2p": 43, "C 2p": 1, "Sr 4d": 1, "the rest": 4}, "shares_within_0.3_eV_of_the_conduction_band_bottom_percent": {"C 2p": 34, "Mn 3d": 24, "O 2p": 18, "Sr 4d": 1, "the rest": 22}, "shares_of_the_highest_filled_state_percent": {"Mn 3d": 58, "O 2p": 38, "the rest": 4}, "shares_of_the_lowest_empty_state_percent": {"C 2p": 36, "Mn 3d": 22, "O 2p": 16, "the rest": 25}}, "ground_state": {"method": "r²SCAN+U", "program": "our DFT code", "energy_above_hull_meV_per_atom": 19, "magnetic_order": "antiferromagnetic"}, "run_times": {"this_property": ["Our DFT code, r²SCAN+U single point with density of states, 2 runs (20 atoms, 90 k-points, 840-point k-mesh for the density of states, spin-polarised): 70 to 94 s each on 16 vCPUs (AMD EPYC).", "Of these, the runs added for the analysis of the shells (methods run: r²SCAN+U) used 25 vCPU-minutes.", "Of these, the runs added for the analysis of the band edges (methods run: r²SCAN+U) used 19 vCPU-minutes.", "A calculation may also rest on runs that weren't added for it."]}}